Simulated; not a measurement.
{"formula": "Hf3Co2Cu", "space_group": "P4/mmm", "property": "magnetic ground state among collinear orders", "method": {"name": "r²SCAN", "program": "dft", "known_error": "On metals of V to Ni other than oxides and halides in our tests, it told rightly whether a magnet has a net moment or is an antiferromagnet in 82 of 96, made strong magnets' net moments 14% too large on average, and gave moments to 13 of 22 that have no magnetic order. Its competing phases and elements may have used any of our builds. Put on one zero, their energies agreed within 0.13 meV per atom in nine of ten, but about one magnetic run in fifty ended in another state."}, "notes": ["The moments are spins alone, and a site's is that within a sphere whose radius is about 0.4 of its atom's shortest bond.", "A label such as Hf1 counts that element's sites, in the structure's order.", "The values with spin–orbit coupling rest on a further run, with no atom moved and the spins started along c. All the others leave it out.", "The polarisation is averaged over about 0.1 eV.", "Moments that are too large can reverse the polarisation's sign, as they do in iron.", "r²SCAN puts the magnetic metals Cr, Fe and Co too low in energy beside many of their compounds, so one that has been made can seem unstable, most of all where that element is among its competing phases.", "In our tests r²SCAN made most magnetic metals' net moments too large, a few by over half. A weak moment can be several times too large, and even a large one may not be real."], "caution": "Some of these results are doubtful; see the notes after them.", "values": {"magnetic_order": "ferromagnetic", "kind_of_order_is_decided_in_this_method": true, "net_moment_μB_per_formula_unit": 1.42, "magnetisation_T": 0.17, "site_moments_μB": {"Hf1": -0.2, "Hf2": -0.21, "Co": 1.46, "Cu": -0.08}, "spin_polarisation_at_fermi_level_percent": 30, "with_spin_orbit": {"sizes_of_spin_moments_μB": {"Hf": 0.21, "Co": 1.47}, "net_spin_moment_μB_per_formula_unit": 1.42}, "without_it_on_the_same_k_points": {"sizes_of_spin_moments_μB": {"Hf": 0.21, "Co": 1.47}, "net_spin_moment_μB_per_formula_unit": 1.38}, "list_of_orders": [{"order": "parallel spins", "energy_meV_per_magnetic_atom": 0}, {"order": "spins opposed in none of the Co–Co pairs at 3.18 Å, none at 4.50 Å and all at 6.41 Å", "energy_meV_per_magnetic_atom": 18.9}, {"order": "spins opposed in 1/5 of the Co–Co pairs at 3.18 Å, 3/8 at 4.50 Å and none at 6.41 Å", "energy_meV_per_magnetic_atom": 41}, {"order": "spins opposed in 1/5 of the Co–Co pairs at 3.18 Å, half at 4.50 Å and all at 6.41 Å", "energy_meV_per_magnetic_atom": 47}, {"order": "spins opposed in all of the Co–Co pairs at 3.18 Å, none at 4.50 Å and all at 6.41 Å", "energy_meV_per_magnetic_atom": 136}]}, "structure": {"cell": {"a": 3.18, "c": 9.609}, "sites": [["Hf", "1a", 0, 0, 0], ["Hf", "2g", 0, 0, 0.3289], ["Co", "2h", 0.5, 0.5, 0.1659], ["Cu", "1d", 0.5, 0.5, 0.5]], "relaxed_in": "r²SCAN", "starting_structure": "a calculated one from the Alexandria database"}, "ground_state": {"method": "r²SCAN", "program": "dft", "energy_above_hull_meV_per_atom": 31}, "notes_on_the_results": {"notes": ["By their coarse meshes of k-points, the list's energies can be several meV off.", "This is the lowest state found from 14 collinear starts. The list's distances and energies, per Co, are from rougher runs with fewer k-points, on the structure relaxed from parallel spins. With the two compared states relaxed and with the full k-points, the best other state lies 18.4 meV per Co higher. The list leaves out further states, from +53 up."]}}